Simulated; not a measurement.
{"formula": "Au", "space_group": "Fm-3m", "property": "barrier to an atom's migration", "of": {"atom": "Au", "mechanism": "interstitial", "path": "the easiest"}, "method": {"name": "r²SCAN in a supercell, on paths from nudged elastic bands in the learned potential PET-MAD", "program": "The DFT code, with UPET 0.3.1 and ASE 3.30 for the paths", "known_error": "For self-interstitials in our tests, plain r²SCAN was within 0.06 eV of the measured barrier in four pure metals, and 0.8 eV above it in platinum."}, "notes": ["The barrier is the least energy, above the lowest form of one isolated interstitial, at which the hops that were found join into an endless path. The energy to make the interstitial, its binding to other defects, and zero-point motion are left out.", "The supercell has 64 atoms and repeats every 11.7 Å, with the crystal's lattice held. The interstitial is neutral, since the crystal is a metal.", "Fixed settings of the search for hops, unless a run says otherwise: BFGS relaxes the defect's forms to 0.015 eV/Å or for 150 steps, whichever comes first. A band starts with 5 to 9 images between its ends, and has springs of 1 eV/Å² and the improved tangent. FIRE moves it to 0.3 eV/Å or for 25 steps, and then, with its top image climbing and looser limits for the others, to 0.04 eV/Å or for 80 steps. A band that passes a resting place is split there. A top image that hasn't settled is then moved on its own, by BFGS. A hop is given up if its ends relax to other places, if over 0.12 eV/Å is left on its top image, or if an atom jumps over 2.2 Å between images. In a larger cell BFGS relaxes each form and saddle to 0.01 eV/Å or for 110 steps, with a saddle kept from moving along its band. Any band still running 120 minutes into the search is stopped, and so is any relaxation at 180 minutes.", "Fixed settings of DFT's correction of a hop: it takes up to 10 quasi-Newton steps, which start from the potential's force constants and move no atom over 0.2 Å. They end once the next is predicted to change the energy by under 0.02 eV, or 0.06 after the last that is allowed, and that change is added. A saddle whose first forces reach 0.15 eV/Å (rms) is also tested by a step off it.", "The values leave out spin–orbit coupling."], "caution": "Some of these results are doubtful; see the notes after them.", "structure": {"cell": {"a": 4.124}, "sites": [["Au", "4a", 0, 0, 0]], "relaxed_in": "r²SCAN", "starting_structure": "a measured one from the Crystallography Open Database"}, "values": {"barrier_eV": 0.13, "path_crosses_the_crystal": "in all three directions", "hops_calculated_in_DFT": [{"between": "two like interstitial sites", "atoms_move_by_Å": [2.07, 2.06], "saddle_above_the_lowest_form_eV": 0.13}], "neighbours_of_the_atom_that_moves_farthest": {"at_the_limiting_saddle": "6 Au at 2.46 to 2.85 Å", "nearest_other_atom_there": "Au at 3.10 Å"}, "by_the_learned_potential_alone": {"barrier_without_size_correction_eV": 0.09, "energies_along_the_limiting_hop_without_size_correction_eV": [0.0, 0.02, 0.07, 0.09, 0.06, 0.02, 0.0], "limiting_hop_bows_by_Å": 0.0}}, "ground_state": {"method": "r²SCAN", "program": "dft", "energy_above_hull_meV_per_atom": 0, "magnetic_order": "none"}, "notes_on_the_results": {"notes": ["The potential's own values, the hops' lengths and the neighbours at the saddle come from structures that the learned potential PET-MAD relaxed and DFT didn't. The potential was trained on r²SCAN.", "As the potential relaxes it in this supercell, without DFT, the interstitial is at (0.00, 0.00, 0.50), with 6 Au at 2.54 Å.", "For the interstitial and the saddle, DFT's energy is that of a structure which the potential relaxed and DFT didn't, since DFT's forces on it were already small.", "The barrier isn't corrected for the strain between the defect and its periodic copies, which is often worth 0.1 eV. The potential's correction, from a cell of 256 atoms (16.5 Å), wasn't applied, since it would cancel over half of the barrier: it is −0.10 eV, on structures that the potential relaxed and DFT didn't.", "On the potential's interstitial and saddle, r²SCAN found forces of 0.03 eV/Å (rms), so small that the energy to be gained by relaxing was only estimated.", "The saddle that limits the potential's easiest path in the larger cell lies there at 0.00 eV, against 0.09 eV in the supercell, so the cell's size may matter more than usual.", "In the supercell the potential has 0.09 eV for the saddle that limits its own easiest path, and on the same structures, with no atom moved, a second potential, PET-OMat, has 0.08 eV.", "The search follows a limited number of forms and hops, and can miss a lower path. Of 4 candidate hops, 1 was followed to a saddle."]}, "run_times": {"this_property": ["The learned potential PET-MAD, relaxations and nudged elastic bands for an interstitial's hops (65 atoms, at least 1 path, minima and saddles relaxed again with 257 atoms): 4.7 min on 16 vCPUs (AMD EPYC).", "The learned potential PET-MAD, finite-difference Hessian to precondition DFT's steps, 2 runs (65 atoms): 70 to 77 s each on 4 vCPUs (AMD EPYC).", "r²SCAN single point, 2 runs (65 atoms, 4×4×4 k-mesh): 3.2 to 5.7 min each on 16 vCPUs (Intel Xeon).", "Together these used 3.8 vCPU-hours."]}}